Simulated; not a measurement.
{"material": "amorphous Hf₀.₇Zn₀.₃O₁.₇ on 4H-SiC", "family": "amorphous insulators on GaN and silicon carbide", "design": {"channel": "4H-SiC", "host": "Hf", "guest": "Zn", "share": 0.3, "nitrogen": 0}, "what": "one cell of amorphous Hf₀.₇Zn₀.₃O₁.₇", "formula": "Hf28Zn12O68", "method": "Quenched from the melt with the learned potential PET-MAD, which also gave the vibrations, and relaxed with its cell in r²SCAN (our DFT code). The gap with vibrations is from one snapshot, so its difference from the gap at rest is noisy. A gap is at Γ. It passes over one filled level for every 20 anions, and up to as many empty ones that are spread over fewer than ten atoms. The optical permittivity is from r²SCAN in VASP.", "check_against_measurements": {"summary": "Barriers for holes were compared with 18 photoemission values from three groups, mostly of simple oxides on GaN. A change of insulator within one group's values was 0.63 eV off, against 1.03 eV for predicting no change, but among the metal oxides alone it was hardly better than predicting no change. Barriers for electrons failed the same check (1.6 eV off, no better than no change), and oxynitrides, the interface's own dipole and the other properties are unchecked.", "properties": {"barrier for holes": {"bar": "missed, with an error in a change of 0.63 eV, where 0.5 was allowed and predicting no change gives 1.03", "least_change_taken_as_resolved": "0.65 eV"}}, "failed": {"barrier for electrons": "an error in a change of 1.63 eV, against a bar of 0.50 and 1.60 for predicting no change"}}, "known_limit": "Against 12 measured cases on GaN and SiC, ten of this method's conduction edges were within about 0.8 eV, as often high as low. MgO's was about 3 eV too low, and that of an oxide of Al and Ti 1.5 eV too high. So a change in the barrier for electrons between insulators was no better than predicting none.", "caveats": ["By our own rule, a cell is partly crystallised if its cations' strongest Bragg peak is over half a perfect crystal's. Glassy ones have 0.15 to 0.4 of it, and some lie between.", "The hybrid's gaps of these glasses can miss those of real films by about 2 eV either way. Silica's is 9.9 eV against a measured 8.9 (Afanas'ev and Stesmans, 2000), and MgO's barriers on GaN are 2.3 eV for holes and 0.1 for electrons, against a measured 1.2 and 2.8 (Supardan and colleagues, 2019)."], "quench_ps": 13.8, "partly_crystallised": false, "density_g_cm3": 8.082, "optical_permittivity_zz": 4.037, "gap_ev": {"r2scan": 4.021, "hse06": 5.16, "dielectric_dependent_pbe0": 5.881, "dielectric_dependent_pbe0_with_vibrations": 5.568}, "cations": {"Hf": {"anions_around": 6.25, "median_bond_angstrom": 2.099}, "Zn": {"anions_around": 4.167, "median_bond_angstrom": 2.002}}, "largest_force_left_ev_angstrom": 0.04, "structure_from_learned_potential": {"lattice_angstrom": [[11.221, 0.0, 0.0], [0.0, 11.221, 0.0], [0.0, 0.0, 11.221]], "sites_fractional": [["Zn", 0.0383, 0.9679, 0.7076], ["Hf", 0.4858, 0.2219, 0.4398], ["Zn", 0.8218, 0.7496, 0.0154], ["O", 0.4488, 0.8786, 0.1883], ["Hf", 0.8815, 0.3238, 0.7991], ["O", 0.5645, 0.7872, 0.4308], ["Hf", 0.5167, 0.5346, 0.0513], ["Zn", 0.7895, 0.9273, 0.8475], ["O", 0.0294, 0.2311, 0.8759], ["O", 0.3745, 0.1212, 0.0374], ["O", 0.8826, 0.612, 0.917], ["Hf", 0.5273, 0.1071, 0.9284], ["O", 0.1301, 0.0445, 0.0431], ["O", 0.4754, 0.6064, 0.2157], ["O", 0.7654, 0.1478, 0.2757], ["O", 0.064, 0.8188, 0.8076], ["Zn", 0.0133, 0.4429, 0.2595], ["O", 0.5855, 0.6881, 0.7114], ["Hf", 0.902, 0.2237, 0.3738], ["Hf", 0.5292, 0.8543, 0.7743], ["Hf", 0.4388, 0.3396, 0.778], ["Hf", 0.2182, 0.4264, 0.0547], ["O", 0.5223, 0.3412, 0.6116], ["O", 0.0292, 0.6138, 0.3024], ["Zn", 0.1994, 0.7704, 0.6873], ["O", 0.2569, 0.0387, 0.2713], ["O", 0.6473, 0.8929, 0.6142], ["Hf", 0.2074, 0.1693, 0.9234], ["Hf", 0.1821, 0.619, 0.4177], ["O", 0.8297, 0.6878, 0.6789], ["O", 0.6402, 0.0253, 0.8049], ["O", 0.1697, 0.2582, 0.0907], ["O", 0.6974, 0.7925, 0.8905], ["O", 0.4654, 0.9333, 0.919], ["O", 0.0308, 0.8545, 0.3409], ["Zn", 0.3907, 0.8324, 0.0314], ["O", 0.641, 0.547, 0.5232], ["Hf", 0.1144, 0.1315, 0.2088], ["O", 0.4203, 0.9621, 0.6667], ["Hf", 0.4311, 0.7461, 0.319], ["Hf", 0.1557, 0.6798, 0.1393], ["O", 0.5659, 0.2682, 0.8717], ["O", 0.0171, 0.4538, 0.0819], ["O", 0.884, 0.9414, 0.9947], ["O", 0.485, 0.2324, 0.2483], ["Hf", 0.7226, 0.6186, 0.809], ["Hf", 0.7364, 0.0686, 0.6383], ["O", 0.351, 0.1165, 0.4972], ["O", 0.7507, 0.4528, 0.7367], ["O", 0.8051, 0.6481, 0.1605], ["O", 0.245, 0.3604, 0.8753], ["Hf", 0.0708, 0.8919, 0.9732], ["O", 0.5848, 0.1167, 0.5552], ["O", 0.2189, 0.8183, 0.0406], ["O", 0.1511, 0.9862, 0.5773], ["O", 0.2404, 0.7483, 0.2827], ["O", 0.3625, 0.6085, 0.4322], ["O", 0.839, 0.0855, 0.4899], ["O", 0.3462, 0.4873, 0.6889], ["O", 0.8459, 0.3671, 0.2352], ["O", 0.0792, 0.2927, 0.3255], ["Hf", 0.1646, 0.4287, 0.6912], ["O", 0.1616, 0.6052, 0.7535], ["O", 0.2083, 0.2598, 0.6296], ["Hf", 0.503, 0.9532, 0.5024], ["Hf", 0.8002, 0.0403, 0.1303], ["Hf", 0.7065, 0.3855, 0.5714], ["O", 0.3578, 0.7625, 0.7598], ["O", 0.3875, 0.413, 0.0987], ["O", 0.4619, 0.4838, 0.8804], ["O", 0.5234, 0.048, 0.3521], ["O", 0.1579, 0.7564, 0.5214], ["O", 0.9953, 0.4416, 0.7381], ["Hf", 0.8996, 0.7438, 0.2783], ["Zn", 0.2015, 0.3131, 0.4542], ["Hf", 0.4237, 0.0568, 0.2021], ["Zn", 0.8956, 0.9563, 0.3999], ["O", 0.3645, 0.1697, 0.805], ["O", 0.2132, 0.5151, 0.2235], ["O", 0.0044, 0.7677, 0.0967], ["O", 0.8227, 0.3396, 0.9644], ["O", 0.353, 0.8765, 0.4334], ["O", 0.9448, 0.1484, 0.142], ["O", 0.8772, 0.9914, 0.7207], ["O", 0.8172, 0.9065, 0.237], ["O", 0.8626, 0.3433, 0.4927], ["Hf", 0.3334, 0.6089, 0.8404], ["Hf", 0.1792, 0.92, 0.4127], ["Hf", 0.2824, 0.0868, 0.6584], ["Zn", 0.4487, 0.4996, 0.5386], ["O", 0.3662, 0.3627, 0.4157], ["O", 0.7749, 0.2345, 0.6875], ["O", 0.6463, 0.4281, 0.1366], ["O", 0.2165, 0.5929, 0.9886], ["O", 0.1711, 0.0371, 0.8078], ["O", 0.637, 0.3242, 0.4025], ["Hf", 0.6574, 0.2843, 0.2325], ["Hf", 0.6971, 0.7181, 0.5516], ["O", 0.146, 0.4752, 0.5168], ["O", 0.4429, 0.6817, 0.9735], ["Hf", 0.8145, 0.4871, 0.0733], ["Zn", 0.9882, 0.6413, 0.7815], ["Zn", 0.9762, 0.2827, 0.0361], ["Zn", 0.3806, 0.4612, 0.2746], ["O", 0.8221, 0.7612, 0.4333], ["O", 0.6343, 0.0979, 0.0784], ["O", 0.0349, 0.079, 0.3622], ["O", 0.6762, 0.5598, 0.9726]]}, "structure_after_r2scan": {"lattice_angstrom": [[10.906, 0.077, -0.041], [0.077, 11.465, 0.139], [-0.041, 0.139, 11.291]], "sites_fractional": [["Zn", 0.0403, 0.9719, 0.7119], ["Hf", 0.482, 0.2099, 0.4245], ["Zn", 0.811, 0.7502, 0.0116], ["O", 0.4579, 0.8719, 0.1867], ["Hf", 0.8725, 0.3185, 0.812], ["O", 0.5712, 0.7845, 0.4317], ["Hf", 0.5126, 0.5396, 0.0506], ["Zn", 0.7859, 0.9338, 0.8544], ["O", 0.0178, 0.2255, 0.8926], ["O", 0.3689, 0.1206, 0.0325], ["O", 0.8855, 0.6164, 0.9214], ["Hf", 0.5196, 0.1018, 0.9174], ["O", 0.1293, 0.0444, 0.0451], ["O", 0.4646, 0.613, 0.2088], ["O", 0.754, 0.1568, 0.2732], ["O", 0.0686, 0.8262, 0.8162], ["Zn", 0.0239, 0.4424, 0.2623], ["O", 0.589, 0.6854, 0.7039], ["Hf", 0.9101, 0.2087, 0.3707], ["Hf", 0.5296, 0.8492, 0.7724], ["Hf", 0.4419, 0.3421, 0.7855], ["Hf", 0.2155, 0.4241, 0.0486], ["O", 0.5275, 0.3556, 0.6239], ["O", 0.026, 0.6172, 0.2999], ["Zn", 0.1966, 0.7807, 0.6784], ["O", 0.2707, 0.0317, 0.2623], ["O", 0.6512, 0.893, 0.6148], ["Hf", 0.2047, 0.1702, 0.9246], ["Hf", 0.1772, 0.6252, 0.4188], ["O", 0.8403, 0.6883, 0.6854], ["O", 0.6382, 0.0276, 0.7991], ["O", 0.1678, 0.2591, 0.0919], ["O", 0.6937, 0.7936, 0.882], ["O", 0.4562, 0.9314, 0.9089], ["O", 0.0334, 0.8628, 0.3283], ["Zn", 0.3985, 0.8286, 0.031], ["O", 0.6909, 0.5512, 0.516], ["Hf", 0.1274, 0.13, 0.2091], ["O", 0.4207, 0.9654, 0.6616], ["Hf", 0.4332, 0.7451, 0.3191], ["Hf", 0.1566, 0.6754, 0.1365], ["O", 0.5702, 0.2642, 0.8801], ["O", 0.0176, 0.4582, 0.0824], ["O", 0.8779, 0.9486, 0.0022], ["O", 0.5007, 0.2263, 0.2416], ["Hf", 0.7246, 0.6129, 0.8052], ["Hf", 0.737, 0.0723, 0.6371], ["O", 0.3355, 0.1225, 0.4889], ["O", 0.7465, 0.45, 0.7415], ["O", 0.7989, 0.6558, 0.16], ["O", 0.2434, 0.3538, 0.8772], ["Hf", 0.0703, 0.896, 0.9799], ["O", 0.5809, 0.1161, 0.5487], ["O", 0.2208, 0.8142, 0.0418], ["O", 0.158, 0.9765, 0.5842], ["O", 0.242, 0.7397, 0.2794], ["O", 0.3637, 0.6032, 0.4324], ["O", 0.843, 0.0759, 0.4866], ["O", 0.3401, 0.4862, 0.6927], ["O", 0.8517, 0.3691, 0.236], ["O", 0.0843, 0.2883, 0.3238], ["Hf", 0.1571, 0.4313, 0.6856], ["O", 0.1544, 0.6072, 0.7476], ["O", 0.2064, 0.265, 0.6315], ["Hf", 0.5057, 0.9461, 0.5012], ["Hf", 0.7912, 0.0408, 0.1384], ["Hf", 0.7127, 0.3879, 0.5709], ["O", 0.3577, 0.7622, 0.7486], ["O", 0.3882, 0.4146, 0.1024], ["O", 0.4567, 0.484, 0.8844], ["O", 0.5202, 0.0409, 0.3514], ["O", 0.1499, 0.7592, 0.5164], ["O", 0.991, 0.4252, 0.7452], ["Hf", 0.8993, 0.7497, 0.2721], ["Zn", 0.1977, 0.3072, 0.4573], ["Hf", 0.4462, 0.05, 0.1882], ["Zn", 0.8902, 0.9391, 0.4128], ["O", 0.3697, 0.1706, 0.8006], ["O", 0.207, 0.5107, 0.2191], ["O", 0.0012, 0.7707, 0.099], ["O", 0.816, 0.3474, 0.9771], ["O", 0.3541, 0.8714, 0.433], ["O", 0.9455, 0.1431, 0.161], ["O", 0.875, 0.9883, 0.7226], ["O", 0.8051, 0.9094, 0.2431], ["O", 0.8625, 0.3238, 0.485], ["Hf", 0.3305, 0.6121, 0.8336], ["Hf", 0.1785, 0.9291, 0.411], ["Hf", 0.283, 0.0907, 0.6566], ["Zn", 0.4234, 0.4763, 0.5355], ["O", 0.3643, 0.3582, 0.411], ["O", 0.7775, 0.2322, 0.6891], ["O", 0.6468, 0.4504, 0.1474], ["O", 0.2192, 0.5912, 0.9854], ["O", 0.1691, 0.0488, 0.805], ["O", 0.6223, 0.3355, 0.4119], ["Hf", 0.6665, 0.3116, 0.2475], ["Hf", 0.709, 0.7185, 0.5517], ["O", 0.1414, 0.4777, 0.5123], ["O", 0.4482, 0.6861, 0.9593], ["Hf", 0.8197, 0.4969, 0.0734], ["Zn", 0.9911, 0.6623, 0.788], ["Zn", 0.9676, 0.2805, 0.0529], ["Zn", 0.3762, 0.4658, 0.2739], ["O", 0.837, 0.7716, 0.4369], ["O", 0.6151, 0.0644, 0.0764], ["O", 0.0577, 0.0787, 0.372], ["O", 0.6752, 0.5622, 0.9689]]}, "run_times": ["r²SCAN and HSE06 on the channel's crystal in our DFT code (8 atoms): 8 s on 16 vCPUs (Intel Xeon).", "melt, quench and vibrations of the glass with PET-MAD, 6 runs (108 atoms): 2,441 to 2,652 s each on 4 vCPUs (AMD EPYC).", "r²SCAN relaxation of the glass in our DFT code, 6 runs (108 atoms): 126 to 662 s each on 16 vCPUs (AMD EPYC, Intel Xeon).", "levels of the glass in our DFT code, once with HSE06 and twice with dielectric-dependent PBE0, 6 runs (108 atoms): 443 to 1,115 s each on 16 vCPUs (AMD EPYC, Intel Xeon).", "melt and quench of the insulator on the channel with PET-MAD, 10 runs (280 atoms): 715 to 3,038 s each on 16 vCPUs (AMD EPYC, Intel Xeon).", "r²SCAN relaxation of the stack in our DFT code, 10 runs (376 atoms): 343 to 700 s each on 16 vCPUs (AMD EPYC, Intel Xeon)."]}